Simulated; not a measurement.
{"formula": "C15H20O4S", "space_group": "P-1", "property": "spin–orbit splittings at the band edges", "method": {"name": "r²SCAN with spin–orbit coupling", "program": "dft", "known_error": "In our tests on 11 semiconductors with no atom heavier than tellurium, r²SCAN's split-off energies were typically 5% under the measured ones (in Carrier and Wei, arXiv:cond-mat/0403409), while its gaps are usually too narrow, and its spin splittings have had only one test against measurement (Sakano et al., arXiv:1205.3005)."}, "notes": ["The bands, and so the gap, were made self-consistent with spin–orbit coupling, with no atom moved.", "The crystal has an inversion, which with time reversal keeps every level twofold, so no band's spins are split.", "Coordinates of k are in the reciprocal axes of the conventional cell.", "The remaining notes are on the crystal's structure and ground state.", "In a crystal of molecules, the gap in r²SCAN+rVV10 was typically 35 to 45% narrower than by G₀W₀ in our tests."], "structure": {"cell": {"a": 7.485, "b": 9.544, "c": 10.82, "alpha": 115.47, "beta": 99.47, "gamma": 91.57}, "sites": [["C", "2i", 0.0101, 0.1994, 0.3161], ["C", "2i", 0.0383, 0.7459, 0.8965], ["C", "2i", 0.1279, 0.806, 0.8055], ["C", "2i", 0.1972, 0.7081, 0.9798], ["C", "2i", 0.2093, 0.8993, 0.3837], ["C", "2i", 0.2261, 0.5276, 0.66], ["C", "2i", 0.2471, 0.7474, 0.3535], ["C", "2i", 0.2616, 0.0186, 0.5187], ["C", "2i", 0.2849, 0.701, 0.7675], ["C", "2i", 0.2901, 0.4735, 0.7736], ["C", "2i", 0.3352, 0.7131, 0.459], ["C", "2i", 0.3392, 0.645, 0.8873], ["C", "2i", 0.3482, 0.9859, 0.6255], ["C", "2i", 0.3828, 0.8327, 0.5941], ["C", "2i", 0.47, 0.317, 0.0253], ["H", "2i", 0.0328, 0.1603, 0.0369], ["H", "2i", 0.0494, 0.8572, 0.6295], ["H", "2i", 0.0651, 0.3181, 0.3901], ["H", "2i", 0.0799, 0.5046, 0.6205], ["H", "2i", 0.1231, 0.1372, 0.275], ["H", "2i", 0.1387, 0.9245, 0.3011], ["H", "2i", 0.1516, 0.6238, 0.0148], ["H", "2i", 0.1909, 0.3651, 0.2304], ["H", "2i", 0.1858, 0.4057, 0.7912], ["H", "2i", 0.206, 0.6543, 0.2489], ["H", "2i", 0.2337, 0.1372, 0.541], ["H", "2i", 0.259, 0.8147, 0.0723], ["H", "2i", 0.2826, 0.9815, 0.9701], ["H", "2i", 0.2981, 0.4846, 0.5733], ["H", "2i", 0.3672, 0.5957, 0.4365], ["H", "2i", 0.386, 0.0759, 0.7318], ["H", "2i", 0.3667, 0.3675, 0.087], ["H", "2i", 0.4103, 0.4105, 0.7565], ["H", "2i", 0.4324, 0.1914, 0.9663], ["H", "2i", 0.4673, 0.3658, 0.9504], ["O", "2i", 0.0838, 0.3925, 0.185], ["O", "2i", 0.1957, 0.966, 0.887], ["O", "2i", 0.4122, 0.342, 0.3278], ["O", "2i", 0.4368, 0.0748, 0.1511], ["S", "2i", 0.4748, 0.7837, 0.7292]], "relaxed_in": "r²SCAN+rVV10", "starting_structure": "a measured one from the Crystallography Open Database"}, "values": {"r²SCAN_gap_without_the_coupling_eV": 3.6, "r²SCAN_gap_with_the_coupling_eV": 3.6, "valence_top_at": "zone-boundary point k = (0, 0, 0.5)", "conduction_bottom_at": "zone-boundary point k = (0.5, −0.5, 0)", "valence_spin_splitting_meV": 0, "valence_spin_splitting_coefficient_α_eV_Å": 0, "conduction_spin_splitting_meV": 0, "conduction_spin_splitting_coefficient_α_eV_Å": 0}, "ground_state": {"method": "r²SCAN+rVV10", "program": "dft", "energy_above_hull_meV_per_atom": 180, "magnetic_order": "none"}, "notes_on_the_results": {"notes": ["Without the coupling, neither edge is a threefold level that lies clear of the other bands, so no split-off energy is given.", "The remaining notes are on the crystal's structure and ground state.", "Its volume ends 6% smaller than in the measured structure from which it began. The calculation leaves out thermal and zero-point expansion."]}, "run_times": {"this_property": ["r²SCAN single point, 2 runs (80 atoms): 15 s (60 k-points) and 21 s (18 k-points) on 16 vCPUs.", "r²SCAN single point with band energies, 2 runs (80 atoms, 18 k-points): 22 s (bands at 44 k-points) and 30 s (bands at 78 k-points) on 16 vCPUs (AMD EPYC).", "r²SCAN+SOC single point with band energies (80 atoms, 18 k-points, with a search for the band edges over many further k-points): 23 s on 16 vCPUs (AMD EPYC).", "Together these used 30 vCPU-minutes."]}}